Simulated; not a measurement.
{"step": "Mo(EtCp)* + O* → Mo* + cyclo[C(CH2CH3)(O)CHCHCHCH]*", "abbreviations": {"EtCp": "ethylcyclopentadienyl, C7H9"}, "face": "Mo(110)", "about": "Part of a network of reactions for the thermal atomic layer deposition of Mo on itself. The slab was cut from the crystal at rev-vdW-DF2's lattice (a = 3.149 Å), and is 6.7 Å thick, with its lowest 50% of atoms held. In rev-vdW-DF2's tests of this slab with Cl, CO and an adatom, a finer k-mesh than the energies' moved an energy of adsorption by up to 0.03 eV (1.5%), a wider cell (where the site was the same) by 0.02 eV (0.8%), and more held layers by 0.02 eV (0.9%), where the percentages are of those energies' mean size. ", "method": "Plane-wave PAW DFT in our DFT code. rev-vdW-DF2 made the structures and vibrations, from starts that learned potentials proposed, and r²SCAN+rVV10, optB88-vdW and RPBE are single points on those structures. optB88-vdW is close kin to rev-vdW-DF2, so their agreement shows little, and RPBE has no dispersion, so it binds large fragments too weakly. A star marks what is adsorbed. Each fragment is alone in its cell on a clean face, where a film that grows is crowded and rough. Energies are electronic, with no zero-point energy unless they say so. The slab is Mo64, with its lowest 32 atoms held, in a cell of 1.12 nm² by 25 Å, with a dipole correction. Its k-mesh is 2×2 shifted for structures and 3×3 for energies, which are extrapolated from a Gaussian smearing of 0.2 eV. Each energy had a search for lower electronic states. rev-vdW-DF2's also tested for a magnet, and the other methods have spin only where it found one. Wavenumbers are with the slab held still, so by the reduced mass the stretch of a bond to one of its atoms is too low, by up to about half where that atom is much the lighter. Reactants and products are each at their lowest found, and apart, from runs that aren't among those timed here. Atoms count as bonded within 1.22 times the sum of their covalent radii plus 0.1 Å, and hollows of different stacking aren't told apart.", "search": "The learned potential PET-MAD began 32 scans, and refined the lowest, which it also tried at 24 other places. Another learned potential climbed from 32 copies of the lowest tops. DFT tried 5 of the lowest paths, and a lower one may exist. Moves between sites and conformers are taken to be faster than the step. One calculator jumped between all these structures, which is the likely cause of any warning on its trajectory's energy.", "known_errors": ["Against 15 barriers of small molecules on Ru, Rh, Ir and NiAl, derived from measurements (three are those of functionals that match molecular beams, one of them RPBE), the mean absolute error was 0.41 eV (46% of the mean size) in rev-vdW-DF2, 0.50 (55%) in r²SCAN+rVV10, 0.35 (39%) in optB88-vdW and 0.16 (18%) in RPBE. On average rev-vdW-DF2 put the 7 from the gas 0.56 eV (77%) too low, the 5 splittings on the surface 0.29 eV (31%) too low and the 3 recombinations 0.28 eV (22%) too high. In rev-vdW-DF2, 29 differences between them of over 0.2 eV (0.87 on average) were 58% off, and 86% had the right sign. So rev-vdW-DF2 missed our pass mark (0.2 eV and 25%, with differences under 50% off and 85% right in sign). RPBE met it. Trends between faces are barely tested. No measured case had a halogen, a precursor or a large ligand, or was on Mo or a silicide.", "In all 26 whole reactions that were checked against tabulated enthalpies (of metal halides, carbonyls and RuO₄), all four methods put the way from the gaseous precursor to the film too far uphill, by a mean 1.6 to 1.9 eV a molecule (47% to 57% of the mean size). Their spread doesn't show this error, and how it's shared among the steps is unknown.", "A random 162 steps were searched again on PET-MAD alone, about three times as hard and from another seed. In rev-vdW-DF2 its top was over 0.1 eV lower (about 14% of a typical barrier) in 24, and that much higher in 11. Only 10 of the lower ones were converged saddles that lead to the products, and those were at most 0.5 eV lower.", "As a test of the program alone, VASP made r²SCAN+rVV10 single points on the same structures for 1099 steps of smaller fragments without spin. Its barriers differed from our DFT code's by a mean 0.004 eV (0.6% of their mean size), and by at most 0.03."], "outcome": "The top is a saddle that was converged on DFT's forces, with a negative curvature along its mode. DFT relaxations from its two sides gave the structures before and after it. Those could stop at 0.05 eV/Å, so either may be a shelf and no true minimum. The Mo–C distance is already 2.75 Å in the minimum before this saddle, which is past what counts as a bond. DFT also followed that first stretch, and its top lies 2.10 eV lower in rev-vdW-DF2.", "top_above_the_reactants_eV": {"r²SCAN+rVV10": 2.86, "optB88-vdW": 2.66, "RPBE": 2.56}, "reaction_energy_eV": {"rev-vdW-DF2": 1.54, "r²SCAN+rVV10": 1.65, "optB88-vdW": 1.48, "RPBE": 1.26, "range": "0.39 eV, 26% of their mean size (0.17 eV without RPBE)", "signs": "agree"}, "rates": {"about": "By transition-state theory, at kT/h over the highest in free energy of the top and the two sides, with no tunnelling, diffusion or count of equivalent paths. Where two fragments meet, a constant is per site, and is to be multiplied by both coverages. The adsorbate's atoms vibrate harmonically on a rigid slab, with imaginary modes and those under 50 cm⁻¹ raised to that, which understates the entropy of what is loosely bound.", "°C": [200, 300, 400], "forward": {"rev-vdW-DF2_zero_point_change_to_the_top_eV": 0.02, "rev-vdW-DF2_prefactor_over_the_top_at_300_°C_per_s": "2.1e+13", "log10_rate_constant_per_s": {"rev-vdW-DF2": [-15.6, -10.5, -6.9], "r²SCAN+rVV10": [-17.4, -12.0, -8.2], "optB88-vdW": [-15.2, -10.2, -6.7], "RPBE": [-14.2, -9.3, -5.9], "range": [3.2, 2.7, 2.3], "range_without_RPBE": [2.2, 1.8, 1.5]}}, "backward": {"rev-vdW-DF2_zero_point_change_to_the_top_eV": -0.08, "rev-vdW-DF2_prefactor_over_the_top_at_300_°C_per_s": "2.0e+13", "log10_rate_constant_per_s": {"rev-vdW-DF2": [1.9, 3.9, 5.4], "r²SCAN+rVV10": [1.2, 3.4, 4.9], "optB88-vdW": [1.6, 3.7, 5.2], "RPBE": [0.3, 2.6, 4.3], "range": [1.6, 1.3, 1.1], "range_without_RPBE": [0.7, 0.5, 0.5]}}}, "in_rev-vdW-DF2": {"apart": {"Mo(EtCp)*": "Mo to 4 Mo; H to 1 Mo; C to 1 Mo (×3); C to 3 Mo; C to 2 Mo", "O*": "O to 3 Mo", "Mo*": "Mo to 4 Mo", "cyclo[C(CH2CH3)(O)CHCHCHCH]*": "O to 2 Mo; C to 1 Mo (×2); C to 3 Mo; C to 2 Mo"}, "along_the_path": {"before": {"eV_against_the_top_on_the_structures_mesh": -2.11, "parting_Mo1–C16_Å": 2.75, "forming_C9–O18_Å": 3.47, "bonded": "Mo to 4 Mo; C to 1 Mo (×2); C to 3 Mo; C to 2 Mo (×2); O to 3 Mo"}, "top": {"eV_against_the_top_on_the_structures_mesh": 0.0, "parting_Mo1–C16_Å": 3.1, "forming_C9–O18_Å": 1.8, "bonded": "Mo to 4 Mo; C to 1 Mo (×3); C to 2 Mo (×2); O to 3 Mo"}, "after": {"eV_against_the_top_on_the_structures_mesh": -0.98, "parting_Mo1–C16_Å": 4.08, "forming_C9–O18_Å": 1.53, "bonded": "Mo to 4 Mo; C to 2 Mo (×3); C to 1 Mo; O to 3 Mo"}}, "at_the_top": {"bonds_to_the_slab_Å": {"Mo1–Mo(s)": [2.36, 2.45, 2.62, 3.08], "C9–Mo(s)": [2.54], "C10–Mo(s)": [2.4, 2.52], "C12–Mo(s)": [2.17], "C14–Mo(s)": [2.36], "C16–Mo(s)": [2.46, 2.47], "O18–Mo(s)": [2.05, 2.12, 2.47]}, "own_bonds_Å": {"C2–C6": 1.53, "C6–C9": 1.51, "C9–C10": 1.51, "C10–C12": 1.48, "C12–C14": 1.46, "C9–C16": 1.52, "C14–C16": 1.52}, "bader_charge_e": -1.81, "bader_charges_e": {"Mo1": -0.1, "C2": 0.03, "C6": 0.08, "C9": 0.14, "C10": -0.3, "C12": -0.19, "C14": -0.27, "C16": -0.3, "O18": -1.0}, "work_function_eV": {"clean": 4.84, "with_it": 3.76}, "d_band_centre_of_the_bonded_atoms_when_clean_eV": -0.21, "largest_move_of_a_slab_atom_Å": 0.13, "wavenumbers_cm-1": "413i 54 58 75 111 123 150 154 207 228 230 272 304 354 381 410 498 554 571 641 664 679 742 775 779 869 876 905 926 947 1001 1010 1028 1085 1128 1157 1213 1235 1260 1278 1291 1360 1423 1445 1451 2841 2883 2939 2951 2953 2977 3014 3020 3081", "structure_Å": "Mo1 0.00 0.00 1.81; C2 0.71 4.33 4.92; H3 0.23 4.52 5.89; H4 0.98 3.27 4.88; H5 1.65 4.91 4.89; C6 -0.23 4.73 3.78; H7 -1.18 4.17 3.86; H8 -0.48 5.80 3.85; C9 0.36 4.46 2.42; C10 1.61 5.21 2.02; H11 1.74 6.23 2.41; C12 2.73 4.26 2.22; H13 3.64 4.50 2.77; C14 2.19 2.93 2.03; H15 2.70 2.06 2.46; C16 0.67 3.01 2.06; H17 0.14 2.33 2.75; O18 -1.06 5.07 1.49; Mo(s) -2.02 1.51 0.04; Mo(s) -1.10 -1.04 0.01; Mo(s) 0.74 1.56 0.07; Mo(s) 1.70 -1.05 0.11; Mo(s) -0.15 4.04 -0.03; Mo(s) 2.58 4.18 0.06; Mo(s) 1.63 6.75 0.03; Mo(s) -2.88 4.15 0.11; Mo(s) -1.11 6.66 0.10"}}, "notes_on_the_results": {"doubts": ["Mo(EtCp)* has a ring that lies on the slab, and holds its Mo by only one carbon, so it's well on the way to splitting."]}, "run_times": ["a search for a fragment's poses with the learned potential PET-MAD (81 atoms): 628 s on 16 vCPUs (Intel Xeon).", "a search for a step's saddles with the learned potential PET-MAD (82 atoms): 2,888 s on 16 vCPUs (Intel Xeon).", "rev-vdW-DF2 search for a saddle and its ends in our DFT code, with the learned potential PET-MAD choosing the steps, 3 runs (82 atoms): 765 to 1,820 s each on 16 vCPUs (AMD EPYC, Intel Xeon).", "rev-vdW-DF2 relaxation of a slab in our DFT code (64 atoms): 29 s on 16 vCPUs (AMD EPYC).", "rev-vdW-DF2 single point on a slab in our DFT code, with a search for lower electronic states, 3 runs (64 to 82 atoms): 20 to 305 s each on 16 vCPUs (AMD EPYC).", "r²SCAN+rVV10 single point on a slab in our DFT code, with a search for lower electronic states, 2 runs (64 to 82 atoms): 164 to 166 s each on 16 vCPUs (AMD EPYC).", "optB88-vdW single point on a slab in our DFT code, with a search for lower electronic states, 2 runs (64 to 82 atoms): 41 to 206 s each on 16 vCPUs (AMD EPYC, Intel Xeon).", "RPBE single point on a slab in our DFT code, with a search for lower electronic states, 2 runs (64 to 82 atoms): 45 to 163 s each on 16 vCPUs (AMD EPYC, Intel Xeon).", "searches for saddles and their ends with a learned potential, and not DFT (82 atoms): 20 s on one shared H100.", "rev-vdW-DF2 force constants of an adsorbate by finite differences in our DFT code, 3 runs (82 atoms): 563 to 713 s each on 16 vCPUs (AMD EPYC)."]}